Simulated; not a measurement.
{"formula": "MoS2", "space_group": "P6_3/mmc", "property": "relaxed structure and formation energy", "method": {"name": "r²SCAN+rVV10", "program": "dft", "known_error": "On layered crystals in our tests, it missed measured formation enthalpies by 0.08 eV per atom and volumes by 1.9% on average. Its competing phases and elements may have used one too. Put on one zero, their energies agreed within 0.13 meV per atom in nine of ten, but about one magnetic run in fifty ended in another state."}, "notes": ["A learned potential took the relaxation's first steps, and DFT finished it. No distortion of lower symmetry was looked for, except any that an order of spins or orbitals brings, so the crystal may be unstable against one.", "The hull is built from a list of measured and predicted phases of these elements, in the same method. Most of those were relaxed by a learned potential and then loosely by DFT, which in a few left the potential's cell as it was.", "In our tests the cohesive energies of 22 transition metals missed by 0.4 eV per atom on average, and a compound carries its elements' errors in proportion.", "The formation energy is relative to bcc Mo and orthorhombic S₈."], "caution": "Some of these results are doubtful; see the notes after them.", "structure": {"cell": {"a": 3.173, "c": 12.435}, "sites": [["Mo", "2c", "1/3", "2/3", 0.25], ["S", "4f", "1/3", "2/3", 0.6249]], "relaxed_in": "r²SCAN+rVV10", "before_relaxation": {"source": "a measured one from the Crystallography Open Database", "space_group": "P6_3/mmc", "cell": {"a": 3.169, "c": 12.324}, "sites": [["Mo", "2c", "1/3", "2/3", 0.25], ["S", "4f", "1/3", "2/3", 0.623]]}}, "values": {"formation_energy_eV_per_atom": -0.991, "energy_above_hull_meV_per_atom": 0, "cohesive_energy_eV_per_atom": 5.04, "band_gap_eV": 1.01, "gap_is_direct": false, "least_direct_gap_eV": 1.74, "density_g_per_cm3": 4.9, "volume_Å3_per_atom": 18.07, "magnetic_order": "none", "dimensions_of_bonding": 2, "is_polar": false, "nearest_neighbours_Å": {"Mo–S": 2.4}, "neighbours": {"Mo": "6 S at 2.40 Å and 6 Mo at 3.17 Å [MoS₆ trigonal prism]", "S": "3 Mo at 2.40 Å"}, "lowest_mixture_of_other_formulas": [{"formula": "Mo5S8", "space_group": "C2/m", "share_of_atoms": 0.867, "formation_energy_eV_per_atom": -0.846, "structure_is_by_analogy": true}, {"formula": "S", "share_of_atoms": 0.133}], "energy_above_that_mixture_meV_per_atom": -258}, "measured": ["Measured at an unlisted temperature: a = 3.169 Å and c = 12.324 Å (Physical Review B 65, 0921051, 2002; COD 1531960). The relaxed volume is 1.2% larger. In the measured cell, the relaxed fractional coordinates put every atom within 0.03 Å of its measured place.", "The measured enthalpy of formation is −0.952 eV per atom, taken here to be of the form with space group P6_3/mmc (quoted by Tiwari et al., arXiv:2101.04767, 2021).", "The measured bulk modulus is 53.4 GPa, with a fitted pressure derivative of 9.2, at room temperature, by x-ray diffraction under pressure, on a powder (Aksoy et al., Journal of Physics and Chemistry of Solids, 2006).", "The measured heat capacity is 21.2 J/(K·mol of atoms), at 298 K (quoted by the CRC Handbook of Chemistry and Physics, 2000).", "The measured standard entropy is 20.87 J/(K·mol of atoms), at 298 K (quoted by the CRC Handbook of Chemistry and Physics, 2000).", "The measured thermal conductivity of the lattice is 4.75 W/(m K), along c, at room temperature, by time-domain thermoreflectance, on a natural crystal (Jiang et al., arXiv:1704.02358, 2017).", "The measured thermal conductivity of the lattice is about 105 W/(m K), in the basal plane, by time-domain thermoreflectance, on a natural crystal (Zhu et al., Nature Communications, 2016).", "The measured electronic permittivity is 6.2, along c, by polarised infrared reflectance, on a single crystal (quoted by Xu et al., arXiv:0904.3322, 2009).", "The measured electronic permittivity is 15.2, in the basal plane, by polarised infrared reflectance, on a single crystal (quoted by Xu et al., arXiv:0904.3322, 2009).", "The measured refractive index is about 4.07, for light of 1,550 nm polarised in the basal plane, by spectroscopic ellipsometry, on exfoliated multilayer flakes (Munkhbat et al., ACS Photonics, 2022).", "The measured birefringence is about 1.34, negative, for light of 1,550 nm, by spectroscopic ellipsometry, on exfoliated multilayer flakes (Munkhbat et al., ACS Photonics, 2022).", "The measured quadrupole coupling of its Mo atoms is 3.61 MHz, for ⁹⁵Mo, by magic-angle-spinning NMR, on a powder (Jakobsen et al., The Journal of Physical Chemistry C, 2021).", "The measured isotropic chemical shift of its Mo atoms is −1232 ppm, relative to aqueous Na₂MoO₄, by magic-angle-spinning NMR, on 160-layer particles (Jakobsen et al., The Journal of Physical Chemistry C, 2021).", "The measured span of the chemical-shift tensor of its Mo atoms is 1574 ppm, by magic-angle-spinning NMR, on 160-layer particles (Jakobsen et al., The Journal of Physical Chemistry C, 2021).", "The measured asymmetry of the field gradient of its Mo atoms is 0.01, by magic-angle-spinning NMR, on a powder (quoted by Jakobsen et al., The Journal of Physical Chemistry C, 2021).", "The measured energy to part the layers is 30.1 meV/Å², by atomic force microscopy, on exfoliated single crystals (quoted by Toom et al., ACS Applied Materials & Interfaces, 2024).", "The measured elastic constant C₃₃ is 52 GPa, by picosecond interferometry, on a natural crystal (Zhu et al., Nature Communications, 2016).", "The measured elastic constant C₄₄ is 18.1 GPa, extrapolated to the bulk, at room temperature, by Raman spectroscopy of interlayer modes, on thin flakes of 2 to 13 layers (van Baren et al., arXiv:1901.11230, 2019).", "A measured enthalpy of formation is usually for about 298 K, and from the elements in their standard states. It includes zero-point motion and the heat that the compound and its elements take up from 0 K, which a calculated formation energy leaves out.", "A measured gap includes the effects of vibrations and of spin–orbit coupling, which usually narrow it, and an optical one is lower again by the exciton's binding. Where the gap is indirect, a value that isn't said to be direct or indirect may be the lowest direct gap.", "Measured: cohesive energy 5.13 eV per atom (heats of formation).", "Measured: cohesive energy 5.18 eV per atom.", "Measured: density 5.06 g/cm³ (molybdenite).", "Measured: density 5.05 g/cm³ (molybdenite, calculated from X-ray cell).", "Measured: density 4.9 g/cm³ (2H).", "Measured: formation enthalpy -275 kJ/mol, or -0.95 eV/atom (298 K).", "Measured: formation enthalpy -276.1 kJ/mol, or -0.9539 eV/atom (single crystal, 298 K).", "Measured: formation enthalpy -276.1 kJ/mol (molybdenite, C7, 298.15 K).", "Measured: volume 17.86 Å³/atom (diffraction).", "Measured: volume 17.73 Å³/atom (diffraction)."], "notes_on_the_results": {"notes": ["Through its 6 S, Mo shares edges with 6 Mo.", "The strongest bonds, judged by their lengths, form layers, and the shortest contact between those is S–S at 3.61 Å.", "Another structure of this formula, a measured one (COD 9007661) in space group R3m, lies 1 meV per atom above the crystal, which counts as a tie, and has nearly the same volume.", "No moments survive from a start with parallel spins.", "The band gap is indirect, from Γ to a point near k = (0.18, 0.18, 0). The least direct gap lies at K. Here k is in the reciprocal axes of the conventional cell.", "At its size, the gap in r²SCAN+rVV10 is typically 20 to 40% too narrow, by our tests, and can be under half the real one."]}, "run_times": {"relaxation_and_ground_state": ["r²SCAN+rVV10 single point (6 atoms, 98 k-points, spin-polarised): 16 s on 4 vCPUs (Intel Xeon).", "r²SCAN+rVV10 relaxation, 2 runs (6 atoms): 7 s (98 k-points, 7 steps) and 17 s (432 k-points, 4 steps) on 4 vCPUs (Intel Xeon).", "r²SCAN+rVV10 single point with band energies, 3 runs (6 atoms, 98 k-points): from 9 s (bands at 21 k-points) to 12 s (bands at 79 k-points) on 4 vCPUs (Intel Xeon), summing to 30 s.", "Together these used 4.7 vCPU-minutes."]}}